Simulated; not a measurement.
{"what": "The least recoil energy that knocks HfF₅ off a surface, as in sputtering and in the ion step of plasma atomic layer etching", "surface": "a rearranged form of amorphous HfO₂ with F, then modified (O replaced by 2 F: 2 in the cell, or 1.7 per nm²)", "kick": "It's given to the group HfF₅, led by its Hf, with ligands that it shared with its neighbours, along the outward normal. All its atoms get the same velocity, whereas a real collision usually hits one. Of a recoil of the Hf alone, only 65% would be the motion of the group as a whole, so its threshold could be quite different.", "series": "Other records change the material, its ending, the modifier, its coverage, the kicked atoms or the angle.", "method": "Born–Oppenheimer molecular dynamics in plane-wave PAW DFT, with r²SCAN in VASP, a cutoff of 400 eV and no dipole correction. It has Γ alone, Gaussian smearing of 0.08 eV, whose free energy it follows, and the PAW files F, H, Hf_pv and O.", "search": "The kicked atoms are given one common velocity, and the rest start still, at 0 K. Velocity Verlet moves them on VASP's forces, with no thermostat and a time step that keeps each move under about 0.1 Å. As bonds stretch, the electrons are solved again from spin-polarised starts, and a lower state is taken. A trial near the threshold then goes back to about where that state became the lower. The energy that it still gains is added to the outward motion of the kicked atoms and their ligands. A trial ends once the leading atom has turned back, or has come clear, with whatever it carries, by 2.5 Å more than the covalent radii's sum and at least 4 Å, or by 0.8 Å less once it's over the whole slab and pulled by under 0.2 eV/Å. One that does neither in 1.6 ps or 700 steps, or that nears the slab's next image, counts as not leaving. One that is clear counts as leaving if it has energy to spare. That is its kinetic energy along the normal, less the binding that remains and the numerical drift of the total energy, of which a hot molecule, or one with atoms that weren't kicked, is charged only its rise's share. The binding comes from the slab and the fragment calculated apart, each neutral and as it stands. Kicks are tried until one that takes it off and one that doesn't lie within 6%. That assumes that a stronger kick never does less, which can fail where the atom runs into others or can take them with it. Where that seemed likely, a weaker kick was tried too.", "limits": "This is one site and one direction, and counts only the first flight. What leaves is taken to be neutral, and the electrons stay in their lowest state that was found. Their total spin is free to change, which a real flight may be too quick for, and would then cost more. There are no vibrations, which would spread the threshold, and no spin–orbit coupling, which would lower it for a heavy open-shell atom. It isn't the ion energy at which sputtering begins, since an ion passes on only part of its energy, and that has to be turned outwards.", "check_against_measurements": "Three thresholds in r²SCAN were checked against electron-beam damage. A threshold's largest part is the energy to free an atom, which was checked by 24 elements' cohesive energies, without zero-point or spin–orbit terms. In r²SCAN those are a mean of 0.36 eV (6%) off, and the differences between elements 0.51 eV (25%), of which 94% have the right sign. The three thresholds meet the marks that were set beforehand, and those differences miss theirs, of 20%. Neither check has a surface of this sort, so it's unchecked.", "slab": "Hf₂₈F₁₂H₆O₅₃, over 119 Å². The slab was cut from a glass that the learned potential PET-MAD-S 1.6 quenched from the melt, and that r²SCAN+rVV10 relaxed to zero stress. Its lower part is held, and carries three split water molecules. That potential placed the water, and annealed the slab, and r²SCAN+rVV10 then chose among several forms. The top's F atoms took the places of the hydroxyls from four split water molecules. This is one patch of 1.2 nm² of one glass, whose sites differ from each other and from other patches'. All that, and any count in its name, describes the surface as it was first made. A further search with nothing added, on learned potentials and then in DFT, found a rearranged form, which is the start here. Its energy against the first, in eV a cell, is -0.29 in r²SCAN+rVV10, -0.28 in RPBE and -0.23 in rev-vdW-DF2. Back bonds broken: 5 Hf–F and 4 Hf–O. New ones: 3 Hf–O and 4 Hf–F. A real surface needn't have this form. The modified layer is the lowest, in r²SCAN+rVV10 in our DFT code, of those that learned potentials proposed after 6,585 trial structures. A plasma leaves a layer that is less ordered, and often thicker. Its lattice is r²SCAN+rVV10's, from our DFT code. Its free atoms were relaxed in r²SCAN in VASP, to a largest force of 0.04 eV/Å.", "threshold_in_r²SCAN": {"eV": 8.35, "between_eV": [8.182, 8.518], "found": "where the spare energy vanishes, by interpolation", "the_Hf_leaves_just_above_it_as": "HfF₄"}, "the_kicked_atoms": {"about": "In r²SCAN, before the kick. Bonds are judged by distance, up to 1.25 times the covalent radii's sum, but none is counted between a compound's cations, and only one for an H on a non-metal. Bader's charges scatter by about 0.1 e between like atoms.", "kicked_mass_Da": 273.5, "depth_of_the_Hf_under_the_highest_atom_Å": 1.76, "bonds_to_the_rest_Å": {"Hf–O": [2.74], "Hf–F": [2.07, 2.26], "F–Hf": [2.04, 2.06, 2.12, 2.14]}, "bonds_within_the_group_Å": {"Hf–F": [1.86, 2.04, 2.08, 2.13, 2.18]}, "Bader_charges_e": {"the_kicked_Hf": 2.79, "the_whole_group": -0.75, "mean_of_the_atoms_that_hold_it": {"F": -0.76, "Hf": 2.68, "O": -1.31}}, "the_slab's_gap_on_these_k_points_eV": 4.38}, "frozen_removal_energy": {"about": "The energy to take the kicked atoms far away with every atom frozen, theirs and the slab's, as single points on the r²SCAN structure. The slab and the free atoms are each neutral, and each the lowest that a few starting spins led to. The other methods start from r²SCAN's electronic states, and only rVV10 has long-range dispersion. Nothing relaxes, so it's more than a desorption energy.", "eV": {"r²SCAN": 14.33, "r²SCAN+rVV10": 14.82, "PBEsol": 13.49, "RPBE": 11.18, "HSE06": 14.19}, "the_methods": "agree that it costs energy", "spread_eV": 3.64, "spread_%_of_r²SCAN's": 25.4, "moments_in_r²SCAN_μB": {"free HfF₅": 1, "the slab that is left": 1.0}}, "trials_in_r²SCAN": [{"kick_eV": 7.56, "outcome": "the Hf turned back", "after_fs": 846, "steps_calculated": 285, "highest_rise_of_the_group's_centre_Å": 2.78, "drift_of_the_total_energy_%_of_the_kick": 20.0}, {"kick_eV": 8.182, "outcome": "HfF₄ comes clear, but would fall back", "kicked_atoms_that_the_Hf_left_behind": ["F"], "after_fs": 744, "steps_calculated": 252, "highest_rise_of_the_group's_centre_Å": 4.71, "binding_that_remains_eV": 0.03, "spare_eV": -0.19, "drift_of_the_total_energy_%_of_the_kick": 18.1}, {"kick_eV": 8.518, "outcome": "HfF₄ leaves", "kicked_atoms_that_the_Hf_left_behind": ["F"], "after_fs": 403, "steps_calculated": 138, "highest_rise_of_the_group's_centre_Å": 4.25, "binding_that_remains_eV": 0.09, "spare_eV": 0.19, "drift_of_the_total_energy_%_of_the_kick": 9.5}, {"kick_eV": 8.868, "outcome": "HfF₄ leaves", "kicked_atoms_that_the_Hf_left_behind": ["F"], "after_fs": 303, "steps_calculated": 105, "highest_rise_of_the_group's_centre_Å": 3.94, "binding_that_remains_eV": 0.02, "spare_eV": 0.74, "drift_of_the_total_energy_%_of_the_kick": 7.9}, {"kick_eV": 9.612, "outcome": "HfF₄ leaves", "kicked_atoms_that_the_Hf_left_behind": ["F"], "after_fs": 276, "steps_calculated": 99, "highest_rise_of_the_group's_centre_Å": 4.23, "binding_that_remains_eV": -0.02, "spare_eV": 1.64, "drift_of_the_total_energy_%_of_the_kick": 6.0}, {"kick_eV": 12.22, "outcome": "HfF₄ leaves", "kicked_atoms_that_the_Hf_left_behind": ["F"], "after_fs": 196, "steps_calculated": 77, "highest_rise_of_the_group's_centre_Å": 4.11, "kinetic_energy_along_the_normal_eV": 4.3, "binding_that_remains_eV": 0.29, "spare_eV": 3.7, "drift_of_the_total_energy_%_of_the_kick": 4.3}, {"kick_eV": 20.36, "outcome": "HfF₄ leaves", "kicked_atoms_that_the_Hf_left_behind": ["F"], "after_fs": 148, "steps_calculated": 76, "highest_rise_of_the_group's_centre_Å": 4.53, "kinetic_energy_along_the_normal_eV": 10.16, "binding_that_remains_eV": 0.36, "spare_eV": 9.49, "drift_of_the_total_energy_%_of_the_kick": 2.2}], "the_slowest_flight_that_left": {"about": "In r²SCAN, after the kick of 8.518 eV. The rise, the kinetic energy and the pull are along the normal, for the centre of mass of the kicked atoms with any ligands that hung on them, less any that have broken away. Their moment is that within the PAW spheres, which hold only part of it.", "columns": ["fs", "rise_Å", "kinetic_energy_eV", "the_cell's_potential_energy_eV", "pull_back_eV_per_Å", "moment_μB"], "rows": [[23.04, 0.53, 6.05, 1.77, 6.33, 0.0], [50.04, 1.01, 3.44, 2.88, 3.74, 0.0], [85.86, 1.53, 2.76, 4.71, 1.32, 0.0], [124.15, 2.01, 1.6, 4.62, 2.78, 0.0], [180.56, 2.52, 0.98, 5.43, 1.61, 0.0], [248.48, 3.01, 0.74, 5.36, 1.52, 0.0], [325.35, 3.51, 0.47, 5.58, 0.67, 0.0], [399.87, 4.23, 5.63, 0.08, 0.0]], "hardest_pull_eV_per_Å": 6.33, "at_a_rise_of_Å": 0.53, "as_HfF₄_comes_clear": {"angle_from_the_normal_deg": 31, "kinetic_energy_of_its_sideways_motion_eV": 0.19, "kinetic_energy_of_its_rotation_and_vibration_eV": 1.66, "kinetic_energy_of_the_slab_eV": 1.37, "largest_move_of_an_atom_of_the_slab_Å": 2.53}}, "tests_of_the_method": {"The frozen removal energy in r²SCAN on a shifted 2×2 mesh": {"eV": 14.34, "difference_eV": 0.02, "difference_%": 0.1}, "The frozen removal energy in r²SCAN with harder or semicore PAW files at 600 eV": {"eV": 14.19, "difference_eV": -0.14, "difference_%": -1.0}}, "structure": {"about": "In Å, with atoms counted from 0.", "cell": [[11.045, 0.0, 0.0], [-0.301, 10.819, 0.0], [0.0, 0.0, 26.6]], "symbols": ["O", "O", "O", "Hf", "Hf", "O", "O", "O", "Hf", "O", "Hf", "Hf", "O", "O", "O", "O", "O", "Hf", "O", "Hf", "Hf", "O", "O", "O", "O", "O", "O", "Hf", "O", "O", "Hf", "O", "Hf", "Hf", "O", "Hf", "O", "O", "O", "Hf", "O", "H", "H", "O", "H", "H", "O", "H", "H", "O", "Hf", "O", "O", "O", "O", "O", "Hf", "Hf", "O", "O", "Hf", "O", "O", "Hf", "O", "O", "O", "O", "Hf", "O", "Hf", "O", "Hf", "O", "O", "O", "O", "Hf", "F", "Hf", "F", "Hf", "Hf", "O", "F", "Hf", "O", "Hf", "F", "F", "F", "F", "O", "O", "F", "F", "F", "F", "F"], "positions": [[4.261, 1.958, 4.916], [9.528, 8.735, 4.066], [10.165, 4.413, 4.75], [1.026, 4.792, 4.981], [-0.088, 9.996, 4.558], [4.146, 7.474, 2.655], [6.901, 8.256, 4.61], [1.971, 3.436, 3.627], [3.057, 7.979, 4.209], [5.046, 4.194, 6.951], [2.333, 1.742, 4.914], [5.618, 2.347, 6.356], [9.872, 0.572, 5.287], [7.57, 2.533, 5.751], [1.544, 9.102, 3.87], [0.983, 5.385, 6.872], [2.018, 6.307, 4.3], [8.725, 8.243, 5.782], [9.403, 6.454, 6.39], [8.717, 4.309, 6.109], [5.617, 9.168, 6.042], [10.53, 9.066, 6.431], [4.279, 2.08, 8.061], [5.564, 0.263, 6.567], [1.72, 0.124, 5.932], [3.958, 7.954, 6.117], [6.887, 7.56, 6.973], [8.797, 1.012, 6.78], [7.66, 9.826, 6.836], [9.74, 2.813, 7.216], [-0.152, 6.857, 7.828], [7.726, 4.499, 7.956], [0.732, 10.249, 7.7], [0.517, 3.438, 7.92], [1.548, 3.061, 6.13], [6.206, 5.764, 7.69], [1.466, 8.172, 7.661], [6.846, 1.814, 8.203], [5.192, 9.052, 8.168], [3.387, 7.977, 8.179], [6.962, 5.309, 5.578], [6.879, 6.044, 4.958], [6.892, 8.544, 3.691], [1.034, 0.885, 3.479], [0.503, 1.544, 3.021], [2.618, 3.776, 3.006], [4.565, 9.685, 4.312], [4.377, 10.627, 4.22], [3.936, 6.808, 2.0], [4.176, 6.123, 8.343], [4.106, 3.965, 8.821], [9.343, 8.133, 8.701], [10.035, 0.155, 8.229], [10.325, 5.046, 8.606], [5.852, 4.412, 9.641], [2.814, 10.214, 8.586], [5.184, 0.31, 8.605], [7.311, 8.696, 8.764], [1.011, 1.485, 8.351], [3.909, 3.021, 10.967], [7.482, 3.121, 9.562], [-0.047, 3.128, 10.197], [0.337, 6.964, 9.933], [4.292, 4.933, 12.887], [6.747, 6.873, 9.451], [0.483, 9.871, 9.845], [4.49, 0.269, 10.529], [6.645, 10.51, 9.468], [10.784, 1.034, 9.985], [8.359, 4.419, 10.89], [10.219, 5.163, 10.57], [8.86, 1.678, 10.146], [2.353, 10.285, 10.704], [2.126, 3.958, 9.161], [6.575, 1.963, 11.003], [7.877, 8.937, 10.772], [2.847, 8.092, 10.166], [9.876, 8.568, 10.659], [6.22, 4.497, 12.387], [7.162, 6.077, 11.291], [4.811, 2.92, 13.546], [7.89, 0.177, 11.122], [4.929, 1.605, 11.994], [1.617, 1.285, 11.046], [6.508, 0.168, 12.671], [1.841, 3.349, 11.082], [9.101, 6.733, 11.141], [1.773, 7.031, 11.459], [2.832, 6.469, 13.14], [3.473, 0.423, 12.731], [5.117, 6.519, 11.841], [4.686, 5.405, 14.643], [0.803, 5.1, 11.707], [9.902, -0.262, 11.386], [3.143, 5.4, 10.999], [2.557, 3.797, 13.026], [2.145, 8.993, 12.273], [11.102, 7.934, 12.249], [7.334, 6.885, 13.016]], "held_atoms": [0, 1, 2, 3, 4, 5, 6, 7, 8, 9, 10, 11, 12, 13, 14, 15, 16, 17, 18, 19, 20, 21, 22, 23, 24, 25, 26, 27, 28, 29, 30, 31, 32, 33, 34, 35, 36, 37, 38, 39, 40, 41, 42, 43, 44, 45, 46, 47, 48], "kicked_atoms": [63, 91, 78, 95, 88, 80], "direction_of_the_kick": [0, 0, 1], "moves_of_over_0.2_Å_by_the_end_of_the_trial_at_8.518_eV": {"Hf 63": [-0.36, -0.84, 4.37], "O 64": [0.17, -0.1, -0.12], "Hf 70": [0.05, 0.09, 0.17], "F 78": [-1.53, -2.08, 4.54], "F 84": [-0.17, -0.15, -0.25], "O 86": [0.04, 0.05, 0.32], "Hf 87": [0.17, 0.12, 0.05], "F 88": [0.33, -2.78, 5.88], "F 90": [1.84, -1.46, 0.96], "F 91": [-1.75, -1.01, 1.03], "O 92": [0.25, -0.06, -0.05], "F 94": [0.04, 0.76, 1.58], "F 95": [2.1, 2.04, 4.32], "F 96": [0.23, 0.04, -0.04], "F 97": [0.23, 0.13, 0.0], "F 98": [-1.54, 0.5, -1.27]}}, "run_times": ["r²SCAN relaxation in VASP (99 atoms): 799 s on 16 vCPUs (AMD EPYC).", "single point in VASP (r²SCAN), 12 runs (93 to 99 atoms): 208 to 1,427 s each on 16 vCPUs (AMD EPYC, Intel Xeon).", "single points of a free atom or molecule in VASP, in several spin states (r²SCAN), 8 runs (5 to 6 atoms): 213 to 946 s each on 16 vCPUs (AMD EPYC, Intel Xeon).", "a leg of a r²SCAN trajectory in VASP, 29 runs (99 atoms): 361 to 5,123 s each on 16 vCPUs (AMD EPYC, Intel Xeon).", "single points in VASP (r²SCAN, r²SCAN+rVV10, PBEsol, RPBE), 2 runs (93 to 99 atoms): 363 to 899 s each on 16 vCPUs (AMD EPYC).", "single points of a free atom or molecule in VASP, in several spin states (r²SCAN, r²SCAN+rVV10, PBEsol, RPBE) (6 atoms): 698 s on 16 vCPUs (AMD EPYC).", "r²SCAN single point in VASP, with Bader's charges by critic2 (99 atoms): 219 s on 16 vCPUs (Intel Xeon).", "single points in VASP (r²SCAN, HSE06), 2 runs (93 to 99 atoms): 912 to 1,964 s each on 16 vCPUs (AMD EPYC).", "single points of a free atom or molecule in VASP, in several spin states (r²SCAN, HSE06) (6 atoms): 514 s on 16 vCPUs (AMD EPYC)."]}